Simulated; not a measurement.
{"formula": "Hf3ZrNi2", "space_group": "Cmcm", "property": "electric field gradients and quadrupole couplings", "method": {"name": "r²SCAN", "program": "our DFT code", "known_error": "In our tests on 74 crystals, 83 quadrupole couplings of various elements lay typically 10% from the measured ones, and within 25% four times in five, though small ones can be far off."}, "notes": ["The gradients are for atoms at rest. Vzz is the tensor's principal value of largest size. A coupling is the size of eQVzz/h, for the isotope's tabulated quadrupole moment Q (Stone, IAEA, INDC(NDS)-0833, 2021). A site's number counts its element's sites in the structure's order.", "Spin–orbit coupling is left out, which can move the gradients at and beside Hf. In our tests it moved some heavy elements' by next to nothing, and Bi's in Bi₂Se₃ by over half.", "The gradient at Ni is less sure than the known error says. In our repeats of gradients over 0.3 × 10²¹ V/m² that passed our other checks, our DFT code's and VASP's sizes differed by over a quarter at 17 of 48 sites of Ni and 12 of 44 of Ir, against 4% of all others."], "caution": "Some of these results are doubtful; see the notes after them.", "structure": {"cell": {"a": 9.265, "b": 8.878, "c": 5.21}, "sites": [["Hf", "4c", 0, 0.0856, 0.25], ["Hf", "8g", 0.1623, 0.7499, 0.25], ["Zr", "4c", 0, 0.4184, 0.25], ["Ni", "8e", 0.2453, 0, 0]], "relaxed_in": "r²SCAN", "starting_structure": "a calculated one from the Alexandria database"}, "values": {"sites": {"Hf1": {"Vzz_1e21_V_per_m2": 19.6, "asymmetry": 1.0, "isotope": "177Hf", "quadrupole_coupling_size_MHz": 1594, "highest_NQR_line_MHz": 305}, "Hf2": {"Vzz_1e21_V_per_m2": -13.1, "asymmetry": 0.38, "Vzz_axis": "along b", "isotope": "177Hf", "quadrupole_coupling_size_MHz": 1067, "highest_NQR_line_MHz": 225}, "Zr": {"Vzz_1e21_V_per_m2": -10.3, "asymmetry": 0.57, "isotope": "91Zr", "quadrupole_coupling_size_MHz": 43.6, "highest_NQR_line_MHz": 12.4}, "Ni": {"Vzz_1e21_V_per_m2": -1.16, "asymmetry": 0.22, "isotope": "61Ni", "quadrupole_coupling_size_MHz": 4.56, "highest_NQR_line_MHz": 2.3}}}, "ground_state": {"method": "r²SCAN", "program": "our DFT code", "energy_above_hull_meV_per_atom": 24, "magnetic_order": "none"}, "notes_on_the_results": {"notes": ["At Zr and Ni, a coarser mesh of k-points may change the gradient by up to a quarter, or by 0.04 × 10²¹ V/m² where it is small.", "Where the asymmetry is near 1, Vzz's sign and axis say little."]}, "run_times": {"this_property": ["Our DFT code, r²SCAN single point with electric field gradients, 2 runs (12 atoms): 18 s (900 k-points) and 21 s (448 k-points) on 16 vCPUs."]}}